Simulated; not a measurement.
{"formula": "CsMgVO4", "space_group": "P2_1/m", "property": "band gap", "method": {"name": "HSE06, without phonons or spin–orbit coupling, but for the values that name the coupling", "program": "dft"}, "notes": ["Coordinates of k are in the reciprocal axes of the conventional cell."], "structure": {"cell": {"a": 5.307, "b": 5.515, "c": 9.74, "beta": 86.72}, "sites": [["Cs", "2e", 0.2089, 0.25, 0.1648], ["Mg", "2e", 0.8715, 0.25, 0.5243], ["V", "2e", 0.2789, 0.25, 0.695], ["O", "2e", 0.199, 0.25, 0.862], ["O", "2e", 0.5987, 0.25, 0.666], ["O", "4f", 0.1319, 0.0109, 0.6147]], "relaxed_in": "r²SCAN", "starting_structure": "a calculated one from the Alexandria database"}, "values": {"band_gap_eV": 5.22, "gap_type": "indirect, but nearly direct", "valence_top_at": "zone-boundary point k = (0.5, 0, 0)", "conduction_bottom_at": "zone-boundary point k = (0.5, 0, 0.5)", "least_direct_gap_eV": 5.24, "least_direct_gap_at": "zone-boundary point k = (0.5, 0, 0)", "band_gap_with_spin_orbit_eV": 5.22}, "ground_state": {"method": "r²SCAN", "program": "dft", "energy_above_hull_meV_per_atom": 35, "band_gap_eV": 3.98, "magnetic_order": "none"}, "notes_on_the_results": {"notes": ["Spin–orbit coupling doesn't change the gap in r²SCAN on this structure, and so is taken not to change HSE06's.", "The remaining notes are on the crystal's structure and ground state.", "The crystal lies 35 meV per atom above another structure of this formula, one from our own calculations in space group P6_3."], "on_the_method": {"known_error": "In our tests on 35 oxides of early transition metals to which it gave over 4 eV, HSE06's gap was always wider than the measured one, mostly an edge of absorption, by 1.0 eV on average."}}, "run_times": {"this_property": ["HSE06 single point with band energies (14 atoms, 18 k-points, bands at 7 k-points): 11 s on 16 vCPUs (AMD EPYC).", "r²SCAN+SOC single point with band energies (14 atoms, 36 k-points, with a search for the band edges over many further k-points): 21 s on 16 vCPUs (Intel Xeon).", "Together these used 8.5 vCPU-minutes.", "Of these, the runs added for a study of the band edges with spin–orbit coupling (methods run: r²SCAN+SOC) used 5.6 vCPU-minutes.", "A calculation may also rest on runs that weren't added for it."]}}